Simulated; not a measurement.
{"step": "MoCp2Cl* → MoCp2* + Cl*", "abbreviations": {"Cp": "cyclopentadienyl, C5H5"}, "face": "Mo(110)", "about": "Part of a network of reactions for the thermal atomic layer deposition of Mo on itself. The slab was cut from the crystal at rev-vdW-DF2's lattice (a = 3.149 Å), and is 6.7 Å thick, with its lowest 50% of atoms held. In rev-vdW-DF2's tests of this slab with Cl, CO and an adatom, a finer k-mesh than the energies' moved an energy of adsorption by up to 0.03 eV (1.5%), a wider cell (where the site was the same) by 0.02 eV (0.8%), and more held layers by 0.02 eV (0.9%), where the percentages are of those energies' mean size. ", "method": "Plane-wave PAW DFT in our DFT code. rev-vdW-DF2 made the structures and vibrations, from starts that learned potentials proposed, and r²SCAN+rVV10, optB88-vdW and RPBE are single points on those structures. optB88-vdW is close kin to rev-vdW-DF2, so their agreement shows little, and RPBE has no dispersion, so it binds large fragments too weakly. A star marks what is adsorbed. Each fragment is alone in its cell on a clean face, where a film that grows is crowded and rough. Energies are electronic, with no zero-point energy unless they say so. The slab is Mo100, with its lowest 50 atoms held, in a cell of 1.75 nm² by 25 Å, with a dipole correction. Its k-mesh is 2×2 shifted for structures and 3×3 for energies, which are extrapolated from a Gaussian smearing of 0.2 eV. Each energy had a search for lower electronic states. rev-vdW-DF2's also tested for a magnet, and the other methods have spin only where it found one. Wavenumbers are with the slab held still, so by the reduced mass the stretch of a bond to one of its atoms is too low, by up to about half where that atom is much the lighter. Reactants and products are each at their lowest found, and apart, from runs that aren't among those timed here. Atoms count as bonded within 1.22 times the sum of their covalent radii plus 0.1 Å, and hollows of different stacking aren't told apart.", "search": "The learned potential PET-MAD began 18 scans and 40 guesses with the bonds half made, and refined the lowest, which it also tried at 24 other places. Another learned potential climbed from 32 copies of the lowest tops. A second search began from a low pose of MoCp2Cl* that DFT had relaxed. DFT tried 6 of the lowest paths, and a lower one may exist. Moves between sites and conformers are taken to be faster than the step. One calculator jumped between all these structures, which is the likely cause of any warning on its trajectory's energy.", "known_errors": ["Against 15 barriers of small molecules on Ru, Rh, Ir and NiAl, derived from measurements (three are those of functionals that match molecular beams, one of them RPBE), the mean absolute error was 0.41 eV (46% of the mean size) in rev-vdW-DF2, 0.50 (55%) in r²SCAN+rVV10, 0.35 (39%) in optB88-vdW and 0.16 (18%) in RPBE. On average rev-vdW-DF2 put the 7 from the gas 0.56 eV (77%) too low, the 5 splittings on the surface 0.29 eV (31%) too low and the 3 recombinations 0.28 eV (22%) too high. In rev-vdW-DF2, 29 differences between them of over 0.2 eV (0.87 on average) were 58% off, and 86% had the right sign. So rev-vdW-DF2 missed our pass mark (0.2 eV and 25%, with differences under 50% off and 85% right in sign). RPBE met it. Trends between faces are barely tested. No measured case had a halogen, a precursor or a large ligand, or was on Mo or a silicide.", "In all 26 whole reactions that were checked against tabulated enthalpies (of metal halides, carbonyls and RuO₄), all four methods put the way from the gaseous precursor to the film too far uphill, by a mean 1.6 to 1.9 eV a molecule (47% to 57% of the mean size). Their spread doesn't show this error, and how it's shared among the steps is unknown.", "A random 162 steps were searched again on PET-MAD alone, about three times as hard and from another seed. In rev-vdW-DF2 its top was over 0.1 eV lower (about 14% of a typical barrier) in 24, and that much higher in 11. Only 10 of the lower ones were converged saddles that lead to the products, and those were at most 0.5 eV lower.", "As a test of the program alone, VASP made r²SCAN+rVV10 single points on the same structures for 1099 steps of smaller fragments without spin. Its barriers differed from our DFT code's by a mean 0.004 eV (0.6% of their mean size), and by at most 0.03."], "outcome": "The top is a saddle that was converged on DFT's forces, with a negative curvature along its mode. DFT relaxations from its two sides gave the structures before and after it. Those could stop at 0.05 eV/Å, so either may be a shelf and no true minimum.", "top_above_the_reactants_eV": {"rev-vdW-DF2": 0.12, "r²SCAN+rVV10": 0.18, "optB88-vdW": 0.09, "RPBE": 0.05, "range": "0.13 eV, 118% of their mean size (0.09 eV without RPBE)"}, "reaction_energy_eV": {"rev-vdW-DF2": -0.26, "r²SCAN+rVV10": -0.31, "optB88-vdW": -0.35, "RPBE": -0.73, "range": "0.47 eV, 114% of their mean size (0.09 eV without RPBE)", "signs": "agree"}, "rates": {"about": "By transition-state theory, at kT/h over the highest in free energy of the top and the two sides, with no tunnelling, diffusion or count of equivalent paths. Where two fragments meet, a constant is per site, and is to be multiplied by both coverages. The adsorbate's atoms vibrate harmonically on a rigid slab, with imaginary modes and those under 50 cm⁻¹ raised to that, which understates the entropy of what is loosely bound.", "°C": [200, 300, 400], "forward": {"rev-vdW-DF2_zero_point_change_to_the_top_eV": -0.01, "rev-vdW-DF2_prefactor_over_the_top_at_300_°C_per_s": "3.1e+12", "log10_rate_constant_per_s": {"rev-vdW-DF2": [11.3, 11.6, 11.7], "r²SCAN+rVV10": [10.7, 11.0, 11.3], "optB88-vdW": [11.6, 11.8, 11.9], "RPBE": [12.1, 12.2, 12.3], "range": [1.4, 1.2, 1.0], "range_without_RPBE": [0.9, 0.8, 0.6]}}, "backward": {"rev-vdW-DF2_zero_point_change_to_the_top_eV": -0.07, "rev-vdW-DF2_prefactor_over_the_top_at_300_°C_per_s": "9.4e+11", "log10_rate_constant_per_s": {"rev-vdW-DF2": [8.6, 9.2, 9.6], "r²SCAN+rVV10": [7.5, 8.3, 8.8], "optB88-vdW": [7.9, 8.6, 9.1], "RPBE": [4.4, 5.7, 6.7], "range": [4.2, 3.5, 2.9], "range_without_RPBE": [1.1, 0.9, 0.8]}}}, "in_rev-vdW-DF2": {"apart": {"MoCp2Cl*": "Mo to 4 Mo; C to 2 Mo (×6); C to 1 Mo (×4); Cl to 3 Mo", "MoCp2*": "Mo to 4 Mo; C to 1 Mo (×4); C to 2 Mo; C to 3 Mo; H to 1 Mo", "Cl*": "Cl to 3 Mo"}, "along_the_path": {"before": {"eV_against_the_top_on_the_structures_mesh": -0.11, "parting_Mo1–Cl22_Å": 2.98, "bonded": "Mo to 4 Mo; C to 2 Mo (×6); C to 1 Mo (×4); Cl to 3 Mo"}, "top": {"eV_against_the_top_on_the_structures_mesh": 0.0, "parting_Mo1–Cl22_Å": 3.77, "bonded": "Mo to 4 Mo; C to 2 Mo (×5); C to 1 Mo (×5); Cl to 2 Mo"}, "after": {"eV_against_the_top_on_the_structures_mesh": -0.23, "parting_Mo1–Cl22_Å": 4.71, "bonded": "Mo to 4 Mo; C to 2 Mo (×5); C to 1 Mo (×5); Cl to 3 Mo"}}, "at_the_top": {"bonds_to_the_slab_Å": {"Mo1–Mo(s)": [2.42, 2.54, 2.67, 3.0], "C2–Mo(s)": [2.35, 2.47], "C4–Mo(s)": [2.19], "C6–Mo(s)": [2.32], "C8–Mo(s)": [2.35, 2.63], "C10–Mo(s)": [2.33, 2.59], "C12–Mo(s)": [2.37], "C14–Mo(s)": [2.35, 2.41], "C16–Mo(s)": [2.34, 2.44], "C18–Mo(s)": [2.25], "C20–Mo(s)": [2.6], "Cl22–Mo(s)": [2.52, 2.53]}, "own_bonds_Å": {"Mo1–C4": 2.52, "C2–C4": 1.49, "C4–C6": 1.49, "C6–C8": 1.47, "C2–C10": 1.5, "C8–C10": 1.49, "Mo1–C12": 2.29, "C12–C14": 1.5, "C14–C16": 1.49, "C16–C18": 1.5, "Mo1–C20": 2.21, "C12–C20": 1.5, "C18–C20": 1.49}, "bader_charge_e": -2.61, "bader_charges_e": {"Mo1": 0.44, "C2": -0.26, "C4": -0.3, "C6": -0.21, "C8": -0.25, "C10": -0.27, "C12": -0.32, "C14": -0.29, "C16": -0.29, "C18": -0.24, "C20": -0.27, "Cl22": -0.62}, "work_function_eV": {"clean": 4.84, "with_it": 4.0}, "d_band_centre_of_the_bonded_atoms_when_clean_eV": -0.2, "largest_move_of_a_slab_atom_Å": 0.2, "wavenumbers_cm-1": "55i 83 110 114 133 141 160 183 189 199 229 235 261 285 296 343 349 392 478 520 533 534 697 698 700 701 727 738 763 764 776 794 852 859 877 885 891 903 903 908 912 949 974 1010 1015 1029 1156 1166 1174 1187 1204 1208 1247 1253 1272 1282 2630 2909 2936 3004 3017 3031 3032 3044 3052 3069", "structure_Å": "Mo1 0.00 0.00 1.90; C2 -1.99 2.89 2.08; H3 -1.19 3.46 2.56; C4 -2.04 1.41 2.29; H5 -1.50 1.01 3.19; C6 -3.48 1.05 2.16; H7 -3.86 0.15 2.64; C8 -4.30 2.28 2.12; H9 -5.24 2.32 2.68; C10 -3.39 3.44 2.09; H11 -3.58 4.30 2.74; C12 2.08 -0.75 2.47; H13 1.64 -1.43 3.22; C14 3.50 -1.05 2.10; H15 3.95 -1.91 2.62; C16 4.25 0.23 2.03; H17 5.19 0.35 2.59; C18 3.23 1.33 2.13; H19 3.54 2.26 2.61; C20 1.95 0.74 2.61; H21 1.57 1.19 3.54; Cl22 -2.78 -2.54 2.16; Mo(s) -1.48 1.40 0.17; Mo(s) -0.64 -1.32 -0.04; Mo(s) 1.27 1.39 0.19; Mo(s) 2.09 -1.28 0.17; Mo(s) -2.44 3.91 0.01; Mo(s) -4.27 1.29 -0.01; Mo(s) -5.07 3.86 0.16; Mo(s) 4.80 -1.22 0.14; Mo(s) 3.94 1.34 -0.01; Mo(s) -2.37 -3.85 0.04; Mo(s) -3.38 -1.25 0.06"}}, "notes": ["Whatever has over nine atoms other than H is in a wider cell than the rest. Each energy is taken against its own cell's clean slab."], "doubts": ["Some of these results are doubtful; see the notes after them."], "notes_on_the_results": {"doubts": ["MoCp2Cl* has a ring that lies on the slab, and holds its Mo by only one carbon, so it's well on the way to splitting.", "MoCp2* has a ring that lies on the slab, and holds its Mo by only one carbon, so it's well on the way to splitting."]}, "run_times": ["a search for a fragment's poses with the learned potential PET-MAD (122 atoms): 1,676 s on 16 vCPUs (AMD EPYC).", "a search for a step's saddles with the learned potential PET-MAD, 2 runs (122 atoms): 620 to 1,359 s each on 16 vCPUs (AMD EPYC, Intel Xeon).", "rev-vdW-DF2 search for a saddle and its ends in our DFT code, with the learned potential PET-MAD choosing the steps, 3 runs (122 atoms): 2,512 to 4,100 s each on 16 vCPUs (AMD EPYC, Intel Xeon).", "rev-vdW-DF2 relaxation of a slab in our DFT code (100 atoms): 112 s on 16 vCPUs (AMD EPYC).", "rev-vdW-DF2 single point on a slab in our DFT code, with a search for lower electronic states, 3 runs (100 to 122 atoms): 64 to 1,190 s each on 16 vCPUs (AMD EPYC, Intel Xeon).", "r²SCAN+rVV10 single point on a slab in our DFT code, with a search for lower electronic states, 2 runs (100 to 122 atoms): 253 to 634 s each on 16 vCPUs (AMD EPYC, Intel Xeon).", "optB88-vdW single point on a slab in our DFT code, with a search for lower electronic states, 2 runs (100 to 122 atoms): 78 to 222 s each on 16 vCPUs (AMD EPYC, Intel Xeon).", "RPBE single point on a slab in our DFT code, with a search for lower electronic states, 2 runs (100 to 122 atoms): 63 to 203 s each on 16 vCPUs (AMD EPYC, Intel Xeon).", "searches for saddles and their ends with a learned potential, and not DFT (122 atoms): 33 s on one shared H100.", "rev-vdW-DF2 force constants of an adsorbate by finite differences in our DFT code, 4 runs (122 atoms): 1,467 to 3,447 s each on 16 vCPUs (AMD EPYC, Intel Xeon)."]}